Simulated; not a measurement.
{"property": "hyperfine couplings of a paramagnetic defect, as ESR and ENDOR would see them", "host": "α-Al₂O₃", "formula": "Al2O3", "defect": "C on a site of Al next to Ga on a site of Al", "symbol": "C_Al–Ga_Al", "charge": 3, "spin_S": "1", "method": "Every coupling is calculated by DFT, and not measured, in the plane-wave PAW program VASP 6.6.1 (a patched build), with the tensors as in Szász, Hornos, Marsman and Gali (Phys. Rev. B 88, 075202). Each is under its method's name: the screened hybrid HSE06; DD-PBE0, an unscreened hybrid with a share of 1/ε∞ = 0.322 of exact exchange (with ε∞ from r²SCAN in our DFT code); the meta-GGA r²SCAN; or the GGA PBEsol. With less exact exchange a trapped carrier tends to spread further. The cell has 190 sites, on r²SCAN's lattice from our DFT code, with the Γ point alone, a cutoff of 405 eV and the PAW files Al_GW, C, Ga_d_GW and O. The starting structure and the spin came from an earlier search over sites, shapes and spins, in r²SCAN and HSE06 in our DFT code. HSE06 relaxed it at that spin, aiming at forces under 0.05 eV/Å. Each method was then made self-consistent at that one structure and spin, from HSE06's orbitals. The contact term includes VASP's perturbative term for the core's polarisation at C and O, which VASP finds with a GGA's potential in every method. It leaves out the frozen core's polarisation at Al and Ga. No zero-field splitting is given, since this method can't give one for spins on heavier atoms or on separate anions. The calculation is scalar-relativistic, with no spin–orbit coupling, and so has no g shift and no orbital term. It has no vibrations either. Nuclear spins, moments and abundances are from EasySpin's table, after Stone (IAEA INDC(NDS)-0658 and 0650).", "lab_check": "For nuclei other than transition-metal guests' own, the method passed its check against 73 measured couplings of 45 centres: HSE06's median error in a coupling's size was 7%, with 65 within 30%. DD-PBE0's was 7%, r²SCAN's 10% and PBEsol's 19%. HSE06's median error in 16 measured quadrupole couplings' sizes was 8%, and 58 of 71 centres had the point group of their source's model. Signs weren't checked, and many of the measured values were read from abstracts or from others' tables. Another 8 measured centres have no finished calculation.", "known_error": "In tests in HSE06 on a few centres, the largest coupling of the atom with the most spin changed by up to 7% in a cell twice as large (5 centres, in SiC, AlN, Si₃N₄ and HfO₂), by up to 3% with a higher cutoff and finer grids (9 centres), and by under 1% when relaxed further (10). In the first two of those tests, weaker couplings changed by up to 11% and 6%. All of those were at the Γ point. For five more centres in smaller cells of InGaZnO₄, In₂O₃ and ZnO, three of them at a mean-value point, the higher cutoff and finer grids changed none by over 4%. In narrower gaps the spin reaches further, and the errors are larger: for Se⁺ in Si, in PBEsol, 512 sites on a mesh changed the nearest Si's coupling by about 20%, and a weaker one by over a factor of two. Each PAW file was tested on a few small radicals or free ions, against all-electron X2C in PySCF in the same functional, with the coupling's operator by our own code. Each isotope below has VASP's error in a for the worst test with s-like spin, and for the worst with pure p or d spin, whose a comes from polarisation alone, where there was such a test. Those errors are percentages of the all-electron HSE06 value, and a positive one lies on the side away from zero. With p or d spin, much of r²SCAN's and PBEsol's difference from HSE06 in a is this error in the core's treatment, so b and the atoms' spins compare the functionals more fairly. The field gradients weren't tested in that way. Quadrupole couplings of B, Zn, Ga, Ge and In may be somewhat off. Searching 61 defects again, with three times the random moves, found a lower state at 7 of their 183 stable charges (4%).", "definitions": "Couplings are for H = S·A·I, with the state's whole spin S, and include the sign of the isotope's magnetic moment. The isotropic part a is the contact term. The axial part b is half of the dipolar principal value of largest size, so an axial tensor has a + 2b along its axis and a − b across it. At g = 2, 28.0 MHz splits a line by 1 mT. Vzz is the electric field gradient's principal value of largest size, and η is |Vxx − Vyy|/|Vzz|. In the methods other than HSE06, b and Vzz are from the principal values whose axes lie nearest to HSE06's. An atom's spin is the net spin, in electrons, of all the space that is nearer to it than to any other atom, so a vacancy's is shared among its neighbours. The parts by angular momentum are those within its PAW sphere, which misses much of a diffuse orbital and can take in some of a neighbour's. Places are in Å from the defect's middle. They and the axes are in the Cartesian frame of the primitive cell below. A small v is a vacancy.", "notes": ["The quadrupole coupling of Al may be somewhat too small, through its PAW file."], "structure_in_HSE06": {"in_words": "One C lies 0.81 Å from a 6-fold site of Al, with 3 O at 1.29 to 1.30 Å. One Ga lies on a 6-fold site of Al, with 6 O at 1.84 to 2.33 Å. Those two atoms are 3.09 Å apart.", "atoms_as_element_x_y_z_spin": ["C -0.04 -1.36 0.73 0.00", "Ga 0.04 1.36 -0.73 0.00", "O -0.70 -0.26 0.77 0.01", "O 1.26 -1.36 0.76 0.00", "O -0.68 -2.49 0.67 0.02", "O 0.69 -0.13 -1.57 0.04", "O 0.93 2.85 -1.44 0.00", "O -1.73 1.47 -1.39 0.01", "O 1.40 1.40 0.77 0.00", "O -0.78 2.58 0.79 0.00", "O -1.65 -1.41 -1.62 0.77", "O 0.82 -2.74 -1.64 0.72", "O 1.43 -4.06 -3.53 0.22"]}, "spin_on_all_atoms_by_element": {"HSE06": {"Al": -0.04, "C": 0.0, "Ga": 0.0, "O": 2.04}, "DD-PBE0": {"Al": -0.04, "C": 0.0, "Ga": 0.0, "O": 2.04}, "r²SCAN": {"Al": -0.04, "C": 0.0, "Ga": 0.0, "O": 2.04}, "PBEsol": {"Al": -0.02, "C": 0.0, "Ga": 0.0, "O": 2.02}}, "isotopes": {"⁶⁹Ga": {"I": "3/2", "γ/2π_MHz/T": 10.248, "Q_barn": 0.171, "natural_abundance_percent": 60.108, "tests_on_radicals": {"with s-like spin": {"all_electron_a_in_HSE06_MHz": 1783, "VASP's_error_percent": {"HSE06": -1, "r²SCAN": -3, "PBEsol": 0}}, "with pure p spin": {"all_electron_a_in_HSE06_MHz": -310, "VASP's_error_percent": {"HSE06": 22, "r²SCAN": 31, "PBEsol": 5}}, "VASP's_error_in_b_in_HSE06_percent": -2}}, "¹³C": {"I": "1/2", "γ/2π_MHz/T": 10.708, "natural_abundance_percent": 1.07, "tests_on_radicals": {"with s-like spin": {"all_electron_a_in_HSE06_MHz": 288, "VASP's_error_percent": {"HSE06": 1, "r²SCAN": 9, "PBEsol": 5}}, "with pure p spin": {"all_electron_a_in_HSE06_MHz": 83.2, "VASP's_error_percent": {"HSE06": 5, "r²SCAN": 40, "PBEsol": 19}}, "VASP's_error_in_b_in_HSE06_percent": 3}}, "¹⁷O": {"I": "5/2", "γ/2π_MHz/T": -5.774, "Q_barn": -0.0256, "natural_abundance_percent": 0.038, "tests_on_radicals": {"with s-like spin": {"all_electron_a_in_HSE06_MHz": -275, "VASP's_error_percent": {"HSE06": 3, "r²SCAN": 15, "PBEsol": 6}}, "with pure p spin": {"all_electron_a_in_HSE06_MHz": -58.8, "VASP's_error_percent": {"HSE06": 5, "r²SCAN": 69, "PBEsol": 19}}, "VASP's_error_in_b_in_HSE06_percent": 2}}, "²⁷Al": {"I": "5/2", "γ/2π_MHz/T": 11.103, "Q_barn": 0.1466, "natural_abundance_percent": 100.0, "tests_on_radicals": {"with s-like spin": {"all_electron_a_in_HSE06_MHz": 640, "VASP's_error_percent": {"HSE06": -1, "r²SCAN": -5, "PBEsol": 0}}, "with pure p spin": {"all_electron_a_in_HSE06_MHz": -118, "VASP's_error_percent": {"HSE06": 4, "r²SCAN": 11, "PBEsol": -4}}, "VASP's_error_in_b_in_HSE06_percent": 0}}}, "about_the_shells": "No symmetry was imposed on the runs. The approximate point group has those of the crystal's operations that keep the nearby atoms within 0.07 Å (0.2 Å in a flexible network, if its bonds match), and the main spins and their couplings within 15%, in HSE06 or on a mesh if one was run. Spins and tensors are averaged over it, since the supercell and its k-point often have less symmetry than the defect. Where they split like nuclei by more than that, the group found is too low. A shell is the nuclei of one element that lie about as far from the defect's middle and whose principal values match within about 5% of the largest, by symmetry or by chance. Its values are their mean, and its place, neighbours and axis are those of one of them. Only the defect's own atoms, those with the most spin and the most strongly coupled are given, and none that lies nearly as close to the defect's image in the next cell. The values are for one frozen structure, whose spin can be gathered on fewer atoms than ESR finds. A real centre that hops or tunnels between like distortions shows their average, and one on another of the host's sites may differ.", "approximate_point_group": "C1", "shells": [{"nucleus": "⁶⁹Ga", "count": 1, "role": "the defect's own", "place_Å": "0.04 1.36 -0.73", "from_the_nearest_atom_with_the_most_spin_Å": 3.36, "neighbours": "5 O at 1.84 to 2.11 Å", "spin_on_each_atom": {"HSE06": 0.0, "DD-PBE0": 0.0, "r²SCAN": 0.0, "PBEsol": 0.001}, "isotropic_a_MHz": {"HSE06": -2.72, "DD-PBE0": -2.21, "r²SCAN": -5.96, "PBEsol": -7.76}, "axial_b_MHz": {"HSE06": 0.28, "DD-PBE0": 0.28, "r²SCAN": 0.35, "PBEsol": 0.55}, "principal_values_in_HSE06_MHz": [-3.16, -2.84, -2.15], "axis_of_b_in_HSE06": "0.14 0.92 0.37", "quadrupole_coupling_eQVzz/h_MHz": {"HSE06": 28.0, "DD-PBE0": 28.3, "r²SCAN": 27.2, "PBEsol": 26.6}, "η_in_HSE06": 0.5}, {"nucleus": "¹³C", "count": 1, "role": "the defect's own", "place_Å": "-0.04 -1.36 0.73", "from_the_nearest_atom_with_the_most_spin_Å": 2.85, "neighbours": "3 O at 1.29 to 1.30 Å", "spin_on_each_atom": {"HSE06": 0.001, "DD-PBE0": 0.001, "r²SCAN": 0.001, "PBEsol": 0.001}, "spin_in_its_sphere_in_HSE06": {"p": 0.001}, "isotropic_a_MHz": {"HSE06": -0.07, "DD-PBE0": -0.07, "r²SCAN": 0.03, "PBEsol": -0.29}, "core's_part_of_a_in_HSE06_MHz": -0.12, "axial_b_MHz": {"HSE06": 0.54, "DD-PBE0": 0.56, "r²SCAN": 0.51, "PBEsol": 0.41}, "principal_values_in_HSE06_MHz": [1.01, -0.85, -0.39], "axis_of_b_in_HSE06": "0.18 0.24 0.95"}, {"nucleus": "¹⁷O", "count": 1, "role": "the one with the most spin in HSE06", "place_Å": "-1.65 -1.41 -1.62", "neighbours": "3 Al at 1.88 to 2.02 Å", "spin_on_each_atom": {"HSE06": 0.768, "DD-PBE0": 0.811, "r²SCAN": 0.684, "PBEsol": 0.575}, "spin_in_its_sphere_in_HSE06": {"s": 0.012, "p": 0.631}, "isotropic_a_MHz": {"HSE06": -26.6, "DD-PBE0": -30.1, "r²SCAN": -45.0, "PBEsol": -13.3}, "core's_part_of_a_in_HSE06_MHz": 50.5, "axial_b_MHz": {"HSE06": -59.2, "DD-PBE0": -62.3, "r²SCAN": -52.9, "PBEsol": -42.4}, "principal_values_in_HSE06_MHz": [-145, 33.6, 31.5], "axis_of_b_in_HSE06": "0.49 0.37 0.79", "quadrupole_coupling_eQVzz/h_MHz": {"HSE06": -12.1, "DD-PBE0": -13.0, "r²SCAN": -10.3, "PBEsol": -7.54}, "η_in_HSE06": 0.19}, {"nucleus": "¹⁷O", "count": 1, "place_Å": "0.82 -2.74 -1.64", "from_the_nearest_atom_with_the_most_spin_Å": 2.81, "neighbours": "3 Al at 1.84 to 2.03 Å", "spin_on_each_atom": {"HSE06": 0.715, "DD-PBE0": 0.759, "r²SCAN": 0.639, "PBEsol": 0.544}, "spin_in_its_sphere_in_HSE06": {"s": 0.011, "p": 0.591}, "isotropic_a_MHz": {"HSE06": -25.0, "DD-PBE0": -28.5, "r²SCAN": -41.6, "PBEsol": -12.1}, "core's_part_of_a_in_HSE06_MHz": 47.3, "axial_b_MHz": {"HSE06": -56.3, "DD-PBE0": -59.4, "r²SCAN": -50.7, "PBEsol": -41.8}, "principal_values_in_HSE06_MHz": [-138, 31.5, 31.0], "axis_of_b_in_HSE06": "-0.52 0.32 0.79", "quadrupole_coupling_eQVzz/h_MHz": {"HSE06": -11.5, "DD-PBE0": -12.4, "r²SCAN": -9.85, "PBEsol": -7.53}, "η_in_HSE06": 0.26}, {"nucleus": "¹⁷O", "count": 1, "place_Å": "1.43 -4.06 -3.53", "from_the_nearest_atom_with_the_most_spin_Å": 4.49, "neighbours": "4 Al at 1.89 to 2.05 Å", "spin_on_each_atom": {"HSE06": 0.225, "DD-PBE0": 0.2, "r²SCAN": 0.239, "PBEsol": 0.243}, "spin_in_its_sphere_in_HSE06": {"s": 0.006, "p": 0.198}, "isotropic_a_MHz": {"HSE06": -17.3, "DD-PBE0": -18.4, "r²SCAN": -21.6, "PBEsol": -11.1}, "core's_part_of_a_in_HSE06_MHz": 16.1, "axial_b_MHz": {"HSE06": -19.3, "DD-PBE0": -17.4, "r²SCAN": -20.2, "PBEsol": -19.6}, "principal_values_in_HSE06_MHz": [-55.8, 2.09, 1.91], "axis_of_b_in_HSE06": "-0.17 0.60 0.78", "quadrupole_coupling_eQVzz/h_MHz": {"HSE06": -2.09, "DD-PBE0": -1.66, "r²SCAN": -2.29, "PBEsol": -2.23}, "η_in_HSE06": 0.55}, {"nucleus": "¹⁷O", "count": 1, "place_Å": "-3.15 -1.25 -3.54", "from_the_nearest_atom_with_the_most_spin_Å": 2.44, "neighbours": "4 Al at 1.87 to 2.07 Å", "spin_on_each_atom": {"HSE06": 0.161, "DD-PBE0": 0.137, "r²SCAN": 0.184, "PBEsol": 0.196}, "spin_in_its_sphere_in_HSE06": {"s": 0.004, "p": 0.143}, "isotropic_a_MHz": {"HSE06": -11.5, "DD-PBE0": -12.1, "r²SCAN": -15.0, "PBEsol": -7.06}, "core's_part_of_a_in_HSE06_MHz": 11.7, "axial_b_MHz": {"HSE06": -14.1, "DD-PBE0": -12.2, "r²SCAN": -15.7, "PBEsol": -15.9}, "principal_values_in_HSE06_MHz": [-39.7, 2.61, 2.57], "axis_of_b_in_HSE06": "0.61 -0.18 0.78", "quadrupole_coupling_eQVzz/h_MHz": {"HSE06": 1.07, "DD-PBE0": 0.9, "r²SCAN": 1.2, "PBEsol": 1.23}, "η_in_HSE06": 0.98}, {"nucleus": "²⁷Al", "count": 1, "place_Å": "-0.10 -4.20 -2.30", "from_the_nearest_atom_with_the_most_spin_Å": 3.26, "neighbours": "6 O at 1.83 to 2.00 Å", "spin_on_each_atom": {"HSE06": -0.009, "DD-PBE0": -0.01, "r²SCAN": -0.008, "PBEsol": -0.004}, "spin_in_its_sphere_in_HSE06": {"s": -0.003, "p": -0.005, "d": -0.001}, "isotropic_a_MHz": {"HSE06": -14.8, "DD-PBE0": -15.4, "r²SCAN": -13.0, "PBEsol": -11.0}, "axial_b_MHz": {"HSE06": 0.63, "DD-PBE0": 0.67, "r²SCAN": 0.5, "PBEsol": 0.43}, "principal_values_in_HSE06_MHz": [-15.7, -15.1, -13.6], "axis_of_b_in_HSE06": "0.15 0.89 0.44", "quadrupole_coupling_eQVzz/h_MHz": {"HSE06": -3.04, "DD-PBE0": -2.85, "r²SCAN": -3.3, "PBEsol": -3.78}, "η_in_HSE06": 0.94}, {"nucleus": "²⁷Al", "count": 1, "place_Å": "-2.51 0.11 -2.33", "from_the_nearest_atom_with_the_most_spin_Å": 1.88, "neighbours": "6 O at 1.82 to 1.99 Å", "spin_on_each_atom": {"HSE06": -0.009, "DD-PBE0": -0.009, "r²SCAN": -0.008, "PBEsol": -0.005}, "spin_in_its_sphere_in_HSE06": {"s": -0.003, "p": -0.005, "d": -0.002}, "isotropic_a_MHz": {"HSE06": -12.8, "DD-PBE0": -13.1, "r²SCAN": -11.6, "PBEsol": -9.91}, "axial_b_MHz": {"HSE06": 0.62, "DD-PBE0": 0.66, "r²SCAN": 0.48, "PBEsol": 0.43}, "principal_values_in_HSE06_MHz": [-13.6, -13.3, -11.6], "axis_of_b_in_HSE06": "-0.58 0.69 -0.43", "quadrupole_coupling_eQVzz/h_MHz": {"HSE06": -2.55, "DD-PBE0": -2.74, "r²SCAN": -2.25, "PBEsol": -2.3}, "η_in_HSE06": 0.51}], "agreement_between_methods": {"about": "Each is against HSE06. The overlap is 1 − Σ|s − s′|/Σ(|s| + |s′|) over all atoms, and is 1 where their spins are the same. The counts and the mean are over the shells above that have a principal value of 5 MHz or more in HSE06, and the mean is of the changes' sizes, in the principal value whose axis lies nearest to that of HSE06's largest.", "DD-PBE0": {"overlap_of_the_atoms'_spins": 0.96, "shells_with_the_same_sign_of_a": "6 of 6", "same_strongest_shell": true, "mean_change_in_the_largest_principal_value_percent": 6}, "r²SCAN": {"overlap_of_the_atoms'_spins": 0.92, "shells_with_the_same_sign_of_a": "6 of 6", "same_strongest_shell": true, "mean_change_in_the_largest_principal_value_percent": 10}, "PBEsol": {"overlap_of_the_atoms'_spins": 0.82, "shells_with_the_same_sign_of_a": "6 of 6", "same_strongest_shell": true, "mean_change_in_the_largest_principal_value_percent": 22}}, "host_crystal": {"space_group": "R-3c", "primitive_cell_Å": ["-4.7596 0.0000 0.0000", "2.3798 -4.1219 0.0000", "-2.3798 1.3740 4.3321"], "supercell_matrix": [[-2, -3, -1], [0, 2, -1], [3, 0, -1]], "nearest_image_Å": 12.7}, "run_times": ["a rough start in PBEsol or PBEsol+U, an HSE06 relaxation, and the couplings in HSE06 and then in the three other methods, in VASP (190 atoms): 6,540 s on 16 vCPUs (AMD EPYC)."]}